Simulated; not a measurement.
{"formula": "PbSe", "space_group": "Fm-3m", "property": "point defect", "of": {"defect": "Se on Pb's site"}, "method": {"name": "DD-RSH-CAM supercell at one k-point, with the atoms relaxed from where r²SCAN+rVV10 left them after a search in PBEsol, and corrected for its size, with r²SCAN+rVV10's changes of energy in a larger supercell of 128 atoms", "program": "VASP 6.6.1, with our DFT code for the band gap and the permittivities, our DFT code for the step to the valence-band top, and pydefect 0.10.1 for the correction", "known_error": "This sort of defect wasn't checked systematically, but donors' levels deeper than 0.1 eV were 0.4 eV from measured ones on average, and anion vacancies' 0.2 eV; those tests had no larger supercell and no relaxation in the hybrid. Any check of this hybrid's levels against measurement, here or in the notes, used r²SCAN's step from the supercell's highest filled level to the valence-band top. None was repeated with the hybrid's own step, which is used here. That step is calculated in our DFT code, and is taken to be the same in VASP."}, "notes": ["Charges from +2 to −2 were calculated, in a supercell of 54 atoms whose images lie 13.0 Å apart. There, at one mean-value k-point, away from Γ, VASP relaxed 17 defect structures with PBEsol, and then, with r²SCAN+rVV10, the best at each charge that the defect held. A relaxation stops, often at its first step in the second functional, once it is predicted to gain under 4 meV more in the first or 8 meV in the second, and that gain is counted. One that runs out of steps may have up to 50 meV left. The size correction (after Kumagai and Oba) uses a static permittivity of over 200.", "The remaining notes are on the crystal's structure and ground state.", "Without spin–orbit coupling, the gap in r²SCAN+rVV10 of a compound of Pb, Bi or Po can be far wider than the real one, as it is in PbTe and Bi₂Te₃.", "With spin–orbit coupling a gap in r²SCAN+rVV10 is usually too narrow, so it needn't be nearer the real one than the gap without."], "caution": "Some of these results are doubtful; see the notes after them.", "structure": {"cell": {"a": 6.14}, "sites": [["Pb", "4a", 0, 0, 0], ["Se", "4b", 0.5, 0.5, 0.5]], "relaxed_in": "r²SCAN+rVV10", "starting_structure": "a measured one from the Crystallography Open Database"}, "values": {"host_band_gap_eV": 0.53, "stable_charges": [0, -2], "further_charges_may_be_stable": true, "transition_levels": [{"charges": "0/-2", "above_valence_band_eV": 0.1, "below_conduction_band_eV": 0.42}]}, "ground_state": {"method": "r²SCAN+rVV10", "program": "our DFT code", "energy_above_hull_meV_per_atom": 0, "magnetic_order": "none"}, "notes_on_the_results": {"notes": ["VASP then relaxed the perfect cell and five of the defect's structures in DD-RSH-CAM, on the same lattice but without dispersion forces. The perfect cell's atoms hardly moved. The valence-band top is the perfect cell's highest level, moved by DD-RSH-CAM's own step from its k-point to the true top, and the gap of 0.5 eV is DD-RSH-CAM's by our DFT code. Spin–orbit coupling is left out, and may narrow that gap by up to about 1 eV. The step from the perfect cell's highest filled level to the valence-band top is 0.41 eV, by two DD-RSH-CAM runs in our DFT code on r²SCAN+rVV10's structures: the perfect supercell at its one k-point, and the crystal's own cell on a k-mesh. Having only one k-point shifts that level, usually downwards through the exact exchange, and counting the step from it cancels that error. DD-RSH-CAM's share of exact exchange falls from 100% at short range to 6% at long range, which is the inverse of the crystal's electronic permittivity, and is half way between at 0.4 Å.", "With r²SCAN+rVV10, VASP also relaxed the states that are stable or nearly so in a larger supercell, of 128 atoms whose images lie 17.4 Å apart, and corrected them likewise. That changed their energies by +0.37 eV at +2, +0.37 eV at +1, +0.28 eV at 0, +0.33 eV at −1 and +0.41 eV at −2. DD-RSH-CAM wasn't run in that cell, and its energies at those charges are given the same changes.", "As the Fermi level rises through the gap, the defect's charge goes from 0 to −2. (0/−2) lies 0.10 eV above the valence-band top and 0.42 eV below the conduction-band bottom. It takes more than one electron at once, but there the charge −1 lies 0.10 eV higher by a hydrogen-like estimate, so near that a negative U isn't shown. No positive state was found to be stable in the gap (though the crossing (+2/0) lies only 0.02 eV inside the valence band).", "At a charge of 0, it has 3 Se at 2.44 to 2.61 Å, where Pb had 6 Se at 3.07 Å, and lies 1.3 Å off the site. At a charge of −2, it has 2 Se at 2.36 to 3.01 Å and 1 Pb at 2.86 Å, where Pb had 6 Se at 3.07 Å, and lies 1.8 Å off the site, and one Se atom has moved 0.7 Å away from the defect's site.", "At a charge of +2 it can rearrange, but the best such structure that was found misses being stable by 0.05 eV where it comes nearest: it has 3 Se at 2.37 to 2.41 Å, where Pb had 6 Se at 3.07 Å, and lies 0.7 Å off the site.", "The defect's own relaxation in DD-RSH-CAM gained 0.04 eV at +2, 0.03 eV at +1, 0.03 eV at 0, 0.02 eV at −1 and 0.02 eV at −2.", "Places off the site weren't searched at a charge of +2, and so small an ion may lie lower at one. Only the nearest neighbours are listed, so longer bonds may be left out.", "The remaining notes are on the crystal's structure and ground state.", "An estimate puts this formula's other structure higher. It rests on a stored DFT result in our DFT code's r²SCAN+rVV10."]}, "run_times": {"this_property": ["Our DFT code, r²SCAN DFPT permittivity and Born charges with their ground state (2 atoms, 9×9×9 k-mesh, 9×9×9 k-mesh for the density and further k-points of its own for the field's response): 11 s on 4 vCPUs (AMD EPYC).", "Our DFT code, RPA@r²SCAN dielectric matrix at one q-point with its ground state (2 atoms, 2×2×2 k-mesh, 519 empty bands, 150 eV screening cutoff): 3 s on 4 vCPUs (AMD EPYC).", "Our DFT code, DD-RSH-CAM single point (2 atoms, 6×6×6 k-mesh): 7 s on 16 vCPUs (AMD EPYC).", "Our DFT code, r²SCAN single point, 2 runs (2 atoms): 3 s (6×6×6 k-mesh) and 5 s (9×9×9 k-mesh) on 4 vCPUs.", "Our DFT code, r²SCAN single point with band energies, 3 runs (2 atoms, 7×7×7 k-mesh): from 3 s (bands at 3 k-points) to 5 s (bands at 4 k-points) on 4 vCPUs, summing to 13 s.", "Our DFT code, HSE06 single point (2 atoms, 6×6×6 k-mesh): 5 s on 16 vCPUs (AMD EPYC).", "Our DFT code, r²SCAN DFPT Γ-point phonons, permittivity and Born charges with their ground state (2 atoms, 9×9×9 k-mesh, 9×9×9 k-mesh for the density and further k-points of its own for the field's response): 30 s on 4 vCPUs (Intel Xeon).", "Our DFT code, r²SCAN DFPT Γ-point phonons with their ground state (2 atoms, 14×14×14 k-mesh): 6 s on 16 vCPUs (AMD EPYC).", "pydefect, finite-size charge corrections, 24 runs: 1 to 3 s each on 4 vCPUs, summing to 49 s.", "Our DFT code, DD-RSH-CAM single point of the perfect supercell for the step to the valence-band top (54 atoms, 1 k-point): 36 s on 16 vCPUs (Intel Xeon).", "Our DFT code, DD-RSH-CAM single point with band edges for the step to the valence-band top (2 atoms, 392 k-points): 11 s on 16 vCPUs (Intel Xeon).", "Its runs, timed or not, include those on the perfect crystal, and the semilocal search for the defect's structures."]}}